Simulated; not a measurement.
{"formula": "YZnPO", "space_group": "P4/nmm", "property": "orbital make-up of the electronic states", "method": {"name": "r²SCAN, with Löwdin's projections of the states", "program": "our DFT code", "known_error": "In our tests on 61 crystals, our DFT code and VASP agreed within 0.05 eV on a centre and 1 point on a share nine times in ten, but another choice of orbitals often changes a share by 10 to 60% of itself, and typically moves a centre by 0.1 eV, or by 0.3 for an early metal's d and 0.7 for a metal's p."}, "notes": ["Our DFT code projects the states on free atoms' orbitals, made orthogonal by Löwdin's method, and our own script averages over energy, so counts and shares are approximate.", "A shell's centre is the mean energy of the middle 80% of its filled states, over all its element's atoms, and its marks are the means around their 10% and 90% points. Its count includes its share of the bonds, so a formally empty shell has one too.", "What a shell has below the lowest energy that is counted, as in the 2s bands of N, O and F, is left out, so its count can be short.", "In our tests against measurement (in arXiv:1505.05245 and arXiv:2007.11150), r²SCAN put the d states of Zn and Cd 1.6 to 3.2 eV too high.", "Energies are from the valence-band top, and states are counted down to −12 eV, or −17 for Zn 3d. A shell may have gaps between its marks, so its centre is a mean and needn't be a level. Weight in a distant band can pull a mark far out, and the centre too.", "The shares of the highest filled and the lowest empty state are means over any states that are degenerate with them. Those within 0.3 eV can differ, since a flatter band nearby can outweigh that state.", "The d shell of Y is wide enough to take in part of the neighbours' states, so its weight in the filled states can be too high.", "The remaining notes are on the crystal's structure and ground state.", "The gap in r²SCAN is typically 20 to 30% too narrow, by our tests."], "caution": "Some of these results are doubtful; see the notes after them.", "values": {"filled_shells": {"Y 4d": {"electrons_per_atom": 1.4, "centre_eV": -4.33, "lower_mark_eV": -7.2, "upper_mark_eV": -2.1}, "Zn 3d": {"electrons_per_atom": 10.0, "centre_eV": -7.4, "lower_mark_eV": -7.8, "upper_mark_eV": -6.9}, "P 3p": {"electrons_per_atom": 4.5, "centre_eV": -2.69, "lower_mark_eV": -6.0, "upper_mark_eV": -0.8}, "O 2p": {"electrons_per_atom": 4.9, "centre_eV": -4.01, "lower_mark_eV": -5.2, "upper_mark_eV": -2.7}}, "shares_within_0.3_eV_of_the_valence_band_top_percent": {"P 3p": 84, "Y 4d": 5, "Zn 3d": 5, "O 2p": 3, "the rest": 3}, "shares_within_0.3_eV_of_the_conduction_band_bottom_percent": {"Y 4d": 22, "O 2p": 2, "Zn 3d": 1, "P 3p": 1, "the rest": 74}, "shares_of_the_highest_filled_state_percent": {"P 3p": 84, "O 2p": 5, "Zn 3d": 5, "Y 4d": 4, "the rest": 2}, "shares_of_the_lowest_empty_state_percent": {"Y 4d": 17, "Zn 3d": 1, "the rest": 82}}, "structure": {"origin_choice": 2, "cell": {"a": 3.882, "c": 8.668}, "sites": [["Y", "2c", 0.25, 0.25, 0.3727], ["Zn", "2a", 0.75, 0.25, 0], ["P", "2c", 0.25, 0.25, 0.8266], ["O", "2b", 0.75, 0.25, 0.5]], "relaxed_in": "r²SCAN", "starting_structure": "a calculated one from the Alexandria database"}, "ground_state": {"method": "r²SCAN", "program": "our DFT code", "energy_above_hull_meV_per_atom": 37, "magnetic_order": "none"}, "notes_on_the_results": {"notes": ["The rest of the states lies in shells that aren't named, such as most elements' outer s, or in no orbital, as between the atoms. At the conduction-band bottom it is so large that the named shells are a poor description. Most metals' empty p shells aren't projected on, so their neighbours' counts and shares take in part of that weight.", "The remaining notes are on the crystal's structure and ground state.", "The crystal lies 37 meV per atom above another structure of this formula, one from the Materials Project in space group R-3m."]}, "run_times": {"this_property": ["Our DFT code, r²SCAN single point with density of states (8 atoms, 147 k-points, 1,372-point k-mesh for the density of states): 6 s on 16 vCPUs (AMD EPYC)."]}}